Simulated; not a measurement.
{"formula": "Sr3Cu3Zn", "space_group": "Cmcm", "property": "relaxed structure and formation energy", "method": {"name": "r²SCAN", "program": "dft", "known_error": "On alloys and other crystals with few anions or none in our tests, it missed measured formation enthalpies by 0.05 eV per atom and volumes by 1.5% on average. Its competing phases and elements may have used any of our builds. Put on one zero, their energies agreed within 0.13 meV per atom in nine of ten, but about one magnetic run in fifty ended in another state."}, "notes": ["A learned potential took the relaxation's first steps, and DFT finished it. No distortion of lower symmetry was looked for, except any that an order of spins or orbitals brings, so the crystal may be unstable against one.", "The hull is built from a list of measured and predicted phases of these elements, in the same method. Most of those were relaxed by a learned potential and then loosely by DFT, which in a few left the potential's cell as it was.", "In our tests the cohesive energies of 22 transition metals missed by 0.4 eV per atom on average, and a compound carries its elements' errors in proportion.", "The states at the Fermi level are averaged over about 0.1 eV.", "A label such as Sr1 counts that element's sites, in the structure's order.", "The formation energy is relative to fcc Sr (ferromagnetic in r²SCAN, unlike the real metal; the moments lower that metal by about 8 meV per Sr atom), fcc Cu and hcp Zn.", "Our list of phases has no other structure of this formula, so none was compared."], "structure": {"cell": {"a": 4.365, "b": 11.33, "c": 14.109}, "sites": [["Sr", "4c", 0, 0.0144, 0.25], ["Sr", "8f", 0, 0.269, 0.6056], ["Cu", "4c", 0, 0.3295, 0.25], ["Cu", "8f", 0, 0.445, 0.0799], ["Zn", "4a", 0, 0, 0]], "relaxed_in": "r²SCAN", "before_relaxation": {"source": "a calculated one from the Alexandria database", "space_group": "Cmcm", "cell": {"a": 4.465, "b": 11.337, "c": 14.089}, "sites": [["Sr", "4c", 0, 0.0123, 0.25], ["Sr", "8f", 0, 0.2722, 0.6055], ["Cu", "4c", 0, 0.3252, 0.25], ["Cu", "8f", 0, 0.4419, 0.0812], ["Zn", "4a", 0, 0, 0]]}}, "values": {"formation_energy_eV_per_atom": -0.068, "energy_above_hull_meV_per_atom": 50, "cohesive_energy_eV_per_atom": 2.72, "band_gap_eV": 0.0, "states_at_fermi_level_per_eV_per_atom": 0.43, "unenhanced_sommerfeld_coefficient_mJ_per_K2_per_mol_of_atoms": 1.01, "density_g_per_cm3": 4.94, "volume_Å3_per_atom": 24.92, "magnetic_order": "none", "dimensions_of_bonding": 3, "is_polar": false, "nearest_neighbours_Å": {"Cu–Zn": 2.53, "Cu–Cu": 2.58, "Sr–Cu": 3.03}, "neighbours": {"Sr1": "7 Cu (2 at 3.03, 4 at 3.34 and 1 at 3.57 Å), 2 Zn at 3.53 Å and 6 Sr (2 at 3.80 and 4 at 3.87 Å)", "Sr2": "6 Cu at 3.19 to 3.29 Å, 3 Zn (1 at 3.39 and 2 at 3.72 Å) and 5 Sr (2 at 3.72, 1 at 3.80 and 2 at 3.87 Å)", "Cu1": "2 Cu at 2.73 Å (123° apart) and 7 Sr (2 at 3.03, 4 at 3.19 and 1 at 3.57 Å)", "Cu2": "2 Zn at 2.53 Å, 2 Cu at 2.58 and 2.73 Å and 6 Sr at 3.26 to 3.34 Å", "Zn": "4 Cu at 2.53 Å and 8 Sr (2 at 3.39, 2 at 3.53 and 4 at 3.72 Å) [icosahedron]"}, "lowest_mixture_of_other_formulas": [{"formula": "SrCu", "space_group": "P6_3/mmc", "share_of_atoms": 0.571, "formation_energy_eV_per_atom": -0.076, "structure_is_from": "the Materials Project"}, {"formula": "SrCu2Zn", "space_group": "R-3m", "share_of_atoms": 0.286, "formation_energy_eV_per_atom": -0.161, "structure_is_from": "OQMD"}, {"formula": "SrZn", "space_group": "Pnma", "share_of_atoms": 0.143, "formation_energy_eV_per_atom": -0.201, "structure_is_from": "the Materials Project"}], "energy_above_that_mixture_meV_per_atom": 50}, "notes_on_the_results": {"notes": ["The relaxed crystal is itself among the listed phases, one from Alexandria.", "No lower state came from starting with parallel or opposed spins."]}, "run_times": {"relaxation_and_ground_state": ["The learned potential PET-MAD, first guess at the structure, which DFT may not use (14 atoms): 13 s on 4 vCPUs (Intel Xeon).", "r²SCAN single point, 2 runs (14 atoms): 14 s (96 k-points, light settings) and 48 s (24 k-points, spin-polarised) on 4 vCPUs (AMD EPYC).", "r²SCAN single point, 9 runs: from 9 s (14 atoms, 96 k-points, spin-polarised, light settings) to 44 s (28 atoms, 48 k-points, spin-polarised, light settings) on 16 vCPUs (AMD EPYC), summing to 3.2 min.", "r²SCAN relaxation, 2 runs (14 atoms): 19 s (288 k-points, 4 steps) and 26 s (180 k-points, 6 steps) on 16 vCPUs (AMD EPYC).", "r²SCAN single point with band energies (14 atoms, 180 k-points, bands at 150 k-points): 26 s on 16 vCPUs (AMD EPYC).", "Together these used 75 vCPU-minutes."]}}